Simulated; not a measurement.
{"formula": "Al4Sb3As", "space_group": "P-43m", "property": "a dopant's or impurity's charge states, levels and formation energy", "of": {"defect": "Rh on Al's site"}, "series": ["Guests on Al's site in Al4Sb3As (P-43m)", "Rh on Al's site in different crystals"], "results": {"r²SCAN+rVV10": {"method": {"name": "r²SCAN+rVV10 supercell at one k-point, searched from several starting structures in PBEsol, corrected for its size, and set against HSE06's band edges, with the energies of the states that are stable or nearly so from a larger supercell of 96 atoms at four k-points", "program": "VASP 6.6.1 for the supercells and the alignment of the band edges, and our DFT code for the host's permittivities, gap in HSE06 and competing phases, with our own scripts for the search, the relaxations and the size correction", "known_error": "As it's run here, against 33 measured levels of 4d and 5d metals on a site (21 in Si or Ge), this method was 0.18 eV off on average, or 14% of the gap (35% at worst), and mostly too high, where guessing mid-gap is 26% off. Any that it didn't find in the gap (5) count as at its edge. That passed our mark. The tests of the method as it's run here weren't blind: the calculation, and our rules for which values count, were refined after results on those cases had been seen, though nothing was fitted to them. Formation energies were checked only for 8 interstitial 3d metals in Si, and were 0.43 eV (16%) from measured ones on average, and mostly too low.", "formation_energies": "They are VASP's, all raised by 0.07 eV, which is our DFT code's difference from it on single points at a charge of 0, each with its own elements. That is because VASP's PAW files here are lighter."}, "values": {"host_band_gap_in_HSE06_eV": 1.42, "stable_charges": [1, 0, -1], "further_charges_may_be_stable": true, "transition_levels": [{"charges": "+1/0", "above_valence_band_eV": 0.49}, {"charges": "0/-1", "above_valence_band_eV": 1.06, "below_conduction_band_eV": 0.37}], "formation_energy_with_fermi_level_at_valence_band_top_eV": {"+1": 2.65, "0": 3.14, "-1": 4.19, "-2": 5.65, "-3": 7.88}, "formation_energy_with_fermi_level_in_mid_gap_eV": 3.14, "growth_for_these_energies": {"favours_the_defect": "most", "chemical_potentials_from_elements_at_0_K_eV": {"Rh": -1.83, "Al": -0.48}, "in_equilibrium_with": ["the phases into which the crystal would decompose, in its place", "elemental Sb", "solid AlSb from the Materials Project", "solid RhAl from the Materials Project"]}, "unpaired_electrons": {"+1": 1, "0": null, "-1": null}}, "bader_charges": {"method": "Bader's partition of r²SCAN+rVV10's density in our DFT code, on VASP's structures and spins, in units of e. They are usually much smaller than formal charges.", "by_the_cell's_charge": {"+2": {"guest": -0.31, "atom_that_it_replaces": 1.91, "nearest_neighbours": [{"element": "Sb", "count": 3, "mean_charge": -1.0, "in_the_perfect_crystal": -1.87}, {"element": "As", "count": 1, "mean_charge": -1.38, "in_the_perfect_crystal": -2.03}]}, "+1": {"guest": -0.3, "atom_that_it_replaces": 1.91, "nearest_neighbours": [{"element": "Sb", "count": 3, "mean_charge": -1.09, "in_the_perfect_crystal": -1.87}, {"element": "As", "count": 1, "mean_charge": -1.53, "in_the_perfect_crystal": -2.03}]}, "0": {"guest": -0.33, "atom_that_it_replaces": 1.91, "nearest_neighbours": [{"element": "Sb", "count": 3, "mean_charge": -1.18, "in_the_perfect_crystal": -1.87}, {"element": "As", "count": 1, "mean_charge": -1.67, "in_the_perfect_crystal": -2.03}]}, "−1": {"guest": -0.33, "atom_that_it_replaces": 1.91, "nearest_neighbours": [{"element": "Sb", "count": 3, "mean_charge": -1.33, "in_the_perfect_crystal": -1.87}, {"element": "As", "count": 1, "mean_charge": -1.71, "in_the_perfect_crystal": -2.03}]}}}, "second_code": {"method": "Our DFT code repeated the stable states in r²SCAN+rVV10 as single points on VASP's structures and spins, with its own PAW files and its own energies of the elements. It then searched each for a lower electronic state, with the spin free and the atoms held. The structures, the band edges, any change in a larger supercell and any hydrogen-like estimate are taken from the first calculation, so those aren't checked.", "levels_above_valence_band": {"(+1/0)": {"VASP_eV": 0.49, "dft_eV": 0.5, "difference_as_percent_of_the_gap": 0.7}, "(0/−1)": {"VASP_eV": 1.06, "dft_eV": 1.05, "difference_as_percent_of_the_gap": -0.4}}, "formation_energy_from_the_elements_in_mid_gap": {"VASP_eV": 1.72, "dft_eV": 1.79, "difference_as_percent": 4.0}, "search_by_charge": {"+2": "It found no state more than 0.05 eV lower.", "+1": "It found no state more than 0.05 eV lower.", "0": "It found no state more than 0.05 eV lower.", "−1": "It found no state more than 0.05 eV lower."}}, "g0w0": {"method": "Our DFT code ran G₀W₀ from r²SCAN, without spin–orbit coupling, on the host's own cell, with a k-mesh of 4×4×4, and on the defect's closed shells, with the supercell's 48 sites and one k-point. A closed shell's quasiparticle gives the level with the atoms held, and our own code corrects that for the cell's size, taking its charge as a point. VASP's energy of the relaxation that follows is added where an electron leaves, and subtracted where one arrives. A level that takes several electrons at once is the mean of its steps. These levels weren't converged in the cell's size or checked against measurements, and a d or f level can depend strongly on the functional from which G₀W₀ starts.", "host's_gap_eV": 1.66, "levels": {"(+1/0)": {"r²SCAN+rVV10's_level_as_percent_of_HSE06's_gap": 34, "G₀W₀'s_level_above_its_valence_band_eV": 0.5, "as_percent_of_its_gap": 30, "steps": [{"from_charge": 0, "to_charge": 1, "G₀W₀'s_level_with_the_atoms_held_eV": 0.26, "r²SCAN+rVV10's_relaxation_energy_eV": 0.1, "change_in_a_larger_supercell_eV": 0.15}]}, "(0/−1)": {"r²SCAN+rVV10's_level_as_percent_of_HSE06's_gap": 74, "G₀W₀'s_level_above_its_valence_band_eV": 1.15, "as_percent_of_its_gap": 69, "steps": [{"from_charge": 0, "to_charge": -1, "G₀W₀'s_level_with_the_atoms_held_eV": 1.18, "r²SCAN+rVV10's_relaxation_energy_eV": 0.16, "change_in_a_larger_supercell_eV": 0.13}]}}}}, "HSE06": {"method": {"name": "HSE06 supercell at one k-point, with the atoms relaxed from where r²SCAN+rVV10 left them after a search in PBEsol, and also from where the other hybrid did, and corrected for its size, with r²SCAN+rVV10's changes of energy in a larger supercell of 96 atoms at four k-points", "program": "Our DFT code, after the semilocal runs in VASP 6.6.1, with our own scripts for the search, the relaxations and the size correction", "known_error": "As it's run here, against 33 measured levels of 4d and 5d metals on a site (21 in Si or Ge), this method was 0.12 eV off on average, or 10% of the gap (32% at worst), and mostly too high, where guessing mid-gap is 26% off. Any that it didn't find in the gap (6) count as at its edge. That passed our mark. The tests of the method as it's run here weren't blind: the calculation, and our rules for which values count, were refined after results on those cases had been seen, though nothing was fitted to them."}, "values": {"host_band_gap_eV": 1.42, "stable_charges": [1, 0, -1, -2], "transition_levels": [{"charges": "+1/0", "above_valence_band_eV": 0.31, "below_conduction_band_eV": 1.11}, {"charges": "0/-1", "below_conduction_band_eV": 0.5}, {"charges": "-1/-2", "above_valence_band_eV": 1.35, "below_conduction_band_eV": 0.07}], "capture_of_a_carrier": {"check_of_the_relaxation_energy": {"method": "r²SCAN+rVV10 in VASP, on its own structures, corrected for each cell's size", "in_the_first_supercell_at_one_k_point_eV": 0.11, "in_96_atoms_with_four_k_points_eV": 0.11}, "charge_before": -1, "captures": "hole", "relaxation_energy_eV": 0.12, "mean_phonon_energy_meV": 30, "huang_rhys_factor": null, "emission_peak_if_radiative_eV": 0.8, "emission_width_at_300_K_eV": 0.2}}}, "DD-RSH-CAM": {"method": {"name": "DD-RSH-CAM supercell at one k-point, with the atoms relaxed from where r²SCAN+rVV10 left them after a search in PBEsol, and corrected for its size, with r²SCAN+rVV10's changes of energy in a larger supercell of 96 atoms at four k-points", "program": "Our DFT code, after the semilocal runs in VASP 6.6.1, with our own scripts for the search, the relaxations and the size correction", "known_error": "As it's run here, against 31 measured levels of 4d and 5d metals on a site (21 in Si or Ge), this method was 0.17 eV off on average, or 13% of the gap (32% at worst), and mostly too high, where guessing mid-gap is 25% off. Any that it didn't find in the gap (6) count as at its edge. That passed our mark. It gave no value for 2 more. The tests of the method as it's run here weren't blind: the calculation, and our rules for which values count, were refined after results on those cases had been seen, though nothing was fitted to them."}, "values": {"host_band_gap_eV": 1.47, "stable_charges": [1, 0, -1, -2], "transition_levels": [{"charges": "+1/0", "above_valence_band_eV": 0.33, "below_conduction_band_eV": 1.14}, {"charges": "0/-1", "above_valence_band_eV": 0.83, "below_conduction_band_eV": 0.65}, {"charges": "-1/-2", "above_valence_band_eV": 1.3, "below_conduction_band_eV": 0.17}]}}}, "formation_energy_from_the_elements_in_mid_gap": {"about": "The guest comes from its element at 0 K, and any atom that it replaces returns to its own, so no compound limits their chemical potentials. The Fermi level is in the middle of HSE06's gap, and each method has its own lowest charge there. The elements have r²SCAN's structures and magnetic orders in each method, but for weak moments and moves worth under 0.05 eV, and any change that r²SCAN found in a larger supercell is added in each. Unless it's noted otherwise, the r²SCAN and rev-vdW-DF2 values are VASP's, shifted by our DFT code's difference from it on single points in r²SCAN. The HSE06 value comes from the same code and supercells as its levels, with no dispersion forces. The rev-vdW-DF2 value comes from single points in VASP on r²SCAN's structures and spins, at each charge within 0.5 eV of the lowest in r²SCAN. HSE06's and rev-vdW-DF2's formation energies haven't been checked against measurements. HSE06's value rests on elemental Rh, and a hybrid is poorly suited to a metal with partly filled d bands.", "r²SCAN+rVV10": {"program": "VASP, shifted towards our DFT code", "charge": 0, "energy_eV": 1.79}, "HSE06": {"program": "our DFT code", "charge": 0, "energy_eV": 1.41, "by_charge_with_fermi_level_at_valence_band_top_eV": {"+1": 1.09, "0": 1.41, "−1": 2.33, "−2": 3.69}}, "rev-vdW-DF2": {"program": "VASP, shifted towards our DFT code", "charge": 0, "energy_eV": 1.69}, "agreement": {"on_the_sign": "they agree", "spread_eV": 0.38, "spread_as_percent_of_the_mean_size": 23}}, "explaining_quantities": {"about": "These are for the first supercell, and the charges that came out stable, except those whose energy is only an estimate. Each functional relaxes from the last one's structure, and stops once it's predicted to gain under 8 meV more (16 in r²SCAN, after its first step), so distances may be a few hundredths of an Å off its own minimum, or still the last one's. One k-point can split bonds that should be equal, by as much as 6% for a soft centre in a narrow gap, and so a splitting of that size doesn't show a real distortion. A guest's move off its site may be false too. Orbitals are Kohn–Sham ones at the supercell's one k-point, which misses the band edges, and count from that functional's own valence-band top with no correction for the cell's charge, so they aren't transition levels. The nearest atoms needn't all be bonded.", "host_band_edges_on_r²SCAN+rVV10's_structure_with_the_mean_potentials_aligned": {"r²SCAN+rVV10": {"valence_band_top_eV": 0.0, "conduction_band_bottom_eV": 1.13}, "HSE06": {"valence_band_top_eV": -0.26, "conduction_band_bottom_eV": 1.17}}, "host_static_permittivity_in_r²SCAN_principal_values": [11.3, 11.3, 11.3], "r²SCAN+rVV10": {"moments_and_shares": "within VASP's atomic spheres", "nearest_atoms_of_the_replaced_atom_Å": {"As": [2.51], "Sb": [2.65, 2.65, 2.65]}, "by_charge": {"+2": {"is_settled": false, "nearest_atoms_Å": {"As": [2.42], "Sb": [2.55, 2.55, 2.56]}, "guest_off_its_site_Å": 0.14, "largest_move_of_a_host_atom_Å": 0.18, "the_cell's_moment_μB": 0, "highest_filled_orbital": {"eV": -0.53, "percent_on_the_guest": 10}, "lowest_empty_orbital": {"eV": 0.01, "percent_on_the_guest": 40}}, "+1": {"nearest_atoms_Å": {"As": [2.44], "Sb": [2.56, 2.57, 2.57]}, "guest_off_its_site_Å": 0.17, "largest_move_of_a_host_atom_Å": 0.2, "the_cell's_moment_μB": 1, "moment_on_the_guest_μB": 0.37, "highest_filled_orbital": {"eV": -0.12, "percent_on_the_guest": 35}, "lowest_empty_orbital": {"eV": 0.25, "percent_on_the_guest": 50}}, "0": {"is_settled": false, "nearest_atoms_Å": {"As": [2.44], "Sb": [2.55, 2.57, 2.59]}, "guest_off_its_site_Å": 0.25, "largest_move_of_a_host_atom_Å": 0.27, "the_cell's_moment_μB": 0, "highest_filled_orbital": {"eV": 0.14, "percent_on_the_guest": 48}, "lowest_empty_orbital": {"eV": 0.66, "percent_on_the_guest": 54}}, "-1": {"is_settled": false, "nearest_atoms_Å": {"As": [2.43], "Sb": [2.54, 2.6, 2.61]}, "guest_off_its_site_Å": 0.29, "largest_move_of_a_host_atom_Å": 0.24, "the_cell's_moment_μB": 1, "moment_on_the_guest_μB": 0.51, "highest_filled_orbital": {"eV": 0.51, "percent_on_the_guest": 51}, "lowest_empty_orbital": {"eV": 0.98, "percent_on_the_guest": 52}}}}, "HSE06": {"moments_and_shares": "Hirshfeld's and Voronoi's, in our DFT code", "nearest_atoms_of_the_replaced_atom_Å": {"As": [2.51], "Sb": [2.65, 2.65, 2.65]}, "by_charge": {"+1": {"no_atom_moved_in_this_functional": true, "nearest_atoms_Å": {"As": [2.44], "Sb": [2.55, 2.57, 2.57]}, "guest_off_its_site_Å": 0.17, "largest_move_of_a_host_atom_Å": 0.2, "the_cell's_moment_μB": 1, "moment_on_the_guest_μB": 0.42, "highest_filled_orbital": {"eV": -0.22, "percent_on_the_guest": 15}, "lowest_empty_orbital": {"eV": 0.58, "percent_on_the_guest": 32}}, "0": {"nearest_atoms_Å": {"As": [2.45], "Sb": [2.54, 2.55, 2.58]}, "guest_off_its_site_Å": 0.27, "largest_move_of_a_host_atom_Å": 0.29, "the_cell's_moment_μB": 0, "highest_filled_orbital": {"eV": 0.0, "percent_on_the_guest": 22}, "lowest_empty_orbital": {"eV": 1.07, "percent_on_the_guest": 33}}, "-1": {"nearest_atoms_Å": {"As": [2.44], "Sb": [2.53, 2.6, 2.61]}, "guest_off_its_site_Å": 0.32, "largest_move_of_a_host_atom_Å": 0.26, "the_cell's_moment_μB": 1, "moment_on_the_guest_μB": 0.57, "highest_filled_orbital": {"eV": 0.39, "percent_on_the_guest": 25}, "lowest_empty_orbital": {"eV": 1.37, "percent_on_the_guest": 32}}, "-2": {"nearest_atoms_Å": {"As": [2.46], "Sb": [2.58, 2.6, 2.61]}, "guest_off_its_site_Å": 0.22, "largest_move_of_a_host_atom_Å": 0.19, "the_cell's_moment_μB": 2, "moment_on_the_guest_μB": 1.14, "highest_filled_orbital": {"eV": 0.67, "percent_on_the_guest": 26}, "lowest_empty_orbital": {"eV": 1.98, "percent_on_the_guest": 28}}}}, "DD-RSH-CAM": {"moments_and_shares": "Hirshfeld's and Voronoi's, in our DFT code", "nearest_atoms_of_the_replaced_atom_Å": {"As": [2.51], "Sb": [2.65, 2.65, 2.65]}, "by_charge": {"+1": {"nearest_atoms_Å": {"As": [2.44], "Sb": [2.55, 2.55, 2.56]}, "guest_off_its_site_Å": 0.15, "largest_move_of_a_host_atom_Å": 0.21, "the_cell's_moment_μB": 1, "moment_on_the_guest_μB": 0.54, "highest_filled_orbital": {"eV": -0.27, "percent_on_the_guest": 12}, "lowest_empty_orbital": {"eV": 0.75, "percent_on_the_guest": 32}}, "0": {"nearest_atoms_Å": {"As": [2.45], "Sb": [2.53, 2.54, 2.57]}, "guest_off_its_site_Å": 0.27, "largest_move_of_a_host_atom_Å": 0.31, "the_cell's_moment_μB": 0, "highest_filled_orbital": {"eV": -0.07, "percent_on_the_guest": 17}, "lowest_empty_orbital": {"eV": 1.2, "percent_on_the_guest": 32}}, "-1": {"nearest_atoms_Å": {"As": [2.48], "Sb": [2.63, 2.63, 2.63]}, "guest_off_its_site_Å": 0.06, "largest_move_of_a_host_atom_Å": 0.06, "the_cell's_moment_μB": 3, "moment_on_the_guest_μB": 1.73, "highest_filled_orbital": {"eV": 0.2, "percent_on_the_guest": 17}, "lowest_empty_orbital": {"eV": 1.61, "percent_on_the_guest": 44}}, "-2": {"nearest_atoms_Å": {"As": [2.47], "Sb": [2.6, 2.62, 2.63]}, "guest_off_its_site_Å": 0.24, "largest_move_of_a_host_atom_Å": 0.18, "the_cell's_moment_μB": 2, "moment_on_the_guest_μB": 1.34, "highest_filled_orbital": {"eV": 0.53, "percent_on_the_guest": 20}, "lowest_empty_orbital": {"eV": 2.12, "percent_on_the_guest": 1}}}}}, "structure": {"host": {"relaxed_in": "r²SCAN+rVV10", "relaxed_by": "our DFT code", "cell": {"a": 6.035}, "sites": [["Al", "4e", 0.2401, 0.2401, 0.2401], ["Sb", "3c", 0, 0.5, 0.5], ["As", "1a", 0, 0, 0]], "starting_structure": "an ordered model of a disordered alloy, made by putting other elements into a structure from the Materials Project or the Crystallography Open Database and relaxing it with the learned potential PET-OMat"}, "defect_in_r²SCAN+rVV10": {"supercell_vectors_Å": [[-6.035, -6.035, 6.035], [-6.035, 6.035, 6.035], [-6.035, 0.0, -12.07]], "the_16_nearest_atoms_from_the_guest_by_charge_Å": {"+2, not settled": [["As", -1.43, -1.38, -1.39], ["Sb", 1.56, -1.25, 1.59], ["Sb", -1.28, 1.56, 1.56], ["Sb", 1.57, 1.58, -1.26], ["Al", 0.08, -2.82, -2.83], ["Al", -2.87, 0.12, -2.83], ["Al", -2.87, -2.83, 0.12], ["Al", 3.19, -2.77, 0.03], ["Al", -0.01, 3.21, -2.77], ["Al", 3.19, 0.04, -2.8], ["Al", 0.0, -2.77, 3.22], ["Al", -2.8, 3.21, 0.03], ["Al", -2.82, 0.04, 3.23], ["Al", 3.21, 3.23, 0.14], ["Al", 0.12, 3.23, 3.23], ["Al", 3.24, 0.13, 3.26]], "+1": [["As", -1.51, -1.37, -1.34], ["Sb", 1.58, -1.19, 1.62], ["Sb", 1.6, 1.62, -1.19], ["Sb", -1.28, 1.57, 1.59], ["Al", 0.02, -2.79, -2.77], ["Al", -2.91, 0.12, -2.79], ["Al", -2.92, -2.83, 0.14], ["Al", -0.01, 3.2, -2.7], ["Al", 3.17, -2.74, 0.06], ["Al", 3.18, 0.08, -2.75], ["Al", 0.01, -2.72, 3.22], ["Al", -2.82, 3.21, 0.09], ["Al", -2.84, 0.08, 3.23], ["Al", 0.11, 3.22, 3.23], ["Al", 3.22, 3.27, 0.16], ["Al", 3.23, 0.15, 3.28]], "0, not settled": [["As", -1.63, -1.27, -1.29], ["Sb", 1.61, -1.06, 1.67], ["Sb", 1.6, 1.68, -1.09], ["Sb", -1.29, 1.59, 1.58], ["Al", -0.05, -2.67, -2.68], ["Al", -2.97, -2.76, 0.18], ["Al", -2.98, 0.18, -2.76], ["Al", 3.14, -2.65, 0.11], ["Al", 0.01, -2.61, 3.22], ["Al", -0.01, 3.23, -2.61], ["Al", 3.17, 0.17, -2.69], ["Al", -2.85, 3.26, 0.16], ["Al", -2.88, 0.18, 3.24], ["Al", 0.07, 3.25, 3.22], ["Al", 3.21, 3.35, 0.18], ["Al", 3.23, 0.22, 3.34]], "-1, not settled": [["As", -1.55, -1.08, -1.53], ["Sb", 1.66, -0.96, 1.66], ["Sb", 1.52, 1.66, -1.3], ["Sb", -1.3, 1.66, 1.53], ["Al", -0.03, -2.55, -2.86], ["Al", -2.88, -2.54, -0.01], ["Al", 0.01, -2.5, 3.12], ["Al", 3.13, -2.5, 0.03], ["Al", -2.97, 0.29, -2.96], ["Al", 3.19, 0.32, -2.86], ["Al", -2.91, 0.34, 3.17], ["Al", 0.04, 3.33, -2.78], ["Al", -2.8, 3.32, 0.06], ["Al", 3.12, 3.35, 0.01], ["Al", 0.01, 3.36, 3.12], ["Sb", 1.56, -4.11, -1.4]]}}}, "notes": {"on all the methods": ["Charges from +2 to −4 were calculated, in a supercell of 48 atoms whose images lie 10.5 Å apart. There, at one mean-value k-point, away from Γ, VASP relaxed 49 defect structures with PBEsol, and then, with r²SCAN+rVV10, the best at each charge that the defect held. A relaxation stops, often at its first step in the second functional, once it is predicted to gain under 4 meV more in the first or 8 meV in the second (16 after its first step), and that gain is counted. One that runs out of steps may have up to 50 meV left. The size correction (after Kumagai and Oba) uses a static permittivity of 11.3. Of the structures in PBEsol, 20 began from random distortions, at charges of +2, +1, 0, −1 and −2. Where PBEsol left other forms near the best there, the lowest few were relaxed in r²SCAN+rVV10 too. That stage found no clearly lower state that is counted. Since the first supercell's size can decide between close structures, one more of them, at a charge of 0, was relaxed in r²SCAN+rVV10 in a larger one too. No clearly lower state came of that.", "An electron that might trap itself beside it wasn't sought.", "Only the nearest neighbours are listed, so longer bonds may be left out.", "Every value leaves out spin–orbit coupling, which in r²SCAN+rVV10 narrows the host's gap by 0.18 eV (16%).", "The host was relaxed with its symmetry kept. On a coarser k-mesh that both codes took, VASP's gap with the supercell's PAW files differs from our DFT code's in HSE06 by +0.018 eV (+1.3%), and in DD-RSH-CAM by +0.088 eV (+6.0%). The conduction-band bottom is set by our DFT code's gap, so depths below it from VASP's cells would change by as much against VASP's own.", "DD-RSH-CAM's share of exact exchange comes from the electronic permittivity in r²SCAN, and wasn't made self-consistent. Fitted to the screening in the random-phase approximation on r²SCAN's bands, its inverse range is 1.16 Å⁻¹.", "The search can still miss a lower structure. In 91 settled defects of a random sample, twelve further random starting structures at each charge that they held lowered the least energy at some Fermi level by over 0.1 eV in 11, in r²SCAN's first supercell. The median of those falls was 0.4 eV (17% of the gap), and the largest 1.9 eV. Counting unstable charges too, 27 of 424 states fell by over 0.1 eV. This record's values include no such further random structures.", "To scale any error here, 0.1 eV is 7% of this crystal's gap in HSE06. The tests and other runs of ours that the methods' notes cite mostly used earlier builds of the programs."], "on r²SCAN+rVV10": ["Aligned by the mean electrostatic potential, HSE06's valence-band top lies 0.26 eV below r²SCAN+rVV10's, and its conduction-band bottom 0.04 eV above r²SCAN+rVV10's, whose gap is 1.13 eV with the supercell's settings. Unless it is said below, a deep level stays put while those edges move, so its depth changes by that edge's shift.", "With r²SCAN+rVV10, VASP also relaxed the states that are stable or nearly so in a larger supercell, of 96 atoms whose images lie 14.8 Å apart, and corrected them likewise. That changed their energies by −0.53 eV at +2, −0.36 eV at +1, −0.21 eV at 0, −0.08 eV at −1 and −0.07 eV at −2. In that cell they and the perfect crystal were last relaxed with four k-points in place of one, which by itself changed their energies by up to 0.09 eV. The results include those changes, while the structures and the relaxation that follows a capture are the first cell's. Any other charge takes the change of the nearest one that was repeated. Counting from the valence-band top, the first cell alone gave (+1/0) at 0.34 eV; (0/−1) at 0.93 eV. Not all of that is settled. A still larger cell might move (+2/+1), (+1/0), (0/−1) and the formation energy by up to as much again, either way.", "It isn't clear whether one of its orbitals shifts with a band edge from r²SCAN to HSE06, which leaves its level (+2/+1) unsettled.", "At a charge of 0, it has 1 As at 2.44 Å and 3 Sb at 2.55 to 2.59 Å, where Al had 1 As at 2.51 Å and 3 Sb at 2.65 Å, and lies 0.3 Å off the site. At a charge of −1, with one unpaired electron and 73% of the atoms' spin on one Rh, it has 1 As at 2.43 Å and 3 Sb at 2.54 to 2.61 Å, where Al had 1 As at 2.51 Å and 3 Sb at 2.65 Å, and lies 0.3 Å off the site. At a charge of +1, with one unpaired electron and 59% of the atoms' spin on one Rh, it has 1 As at 2.44 Å and 3 Sb at 2.57 Å, where Al had 1 As at 2.51 Å and 3 Sb at 2.65 Å. At a charge of +2, it has 1 As at 2.42 Å and 3 Sb at 2.56 Å, where Al had 1 As at 2.51 Å and 3 Sb at 2.65 Å.", "These energies put the crystal 26 meV per atom above its competing phases of other formulas, which is within the functional's error, so it is taken as level with them, which narrows the chemical potentials' range or fixes them.", "At a charge of +1 the defect can capture an electron from the conduction-band bottom, which frees 0.93 eV. The atoms then move, by 2.4 amu^½ Å in mass-weighted distance, and give 0.11 eV to phonons, so the emission peaks at 0.83 eV. By the forces that set off that motion, the phonons' mean energy is 27 meV, and so the Huang–Rhys factor is 4.0. That makes the band 0.13 eV wide at half its height in the cold, and 0.18 eV at 300 K. The two states' parabolas cross 1.6 eV up, which is the classical barrier to capture without light. Any error in HSE06's gap passes into these energies. Stiff modes rule the phonons' mean energy, so the Huang–Rhys factor is a lower bound. This isn't the light of a transition within Rh's own d or f shells, which wasn't calculated. In our tests of an earlier version of this method in GaN, emission peaks were 0.15 to 0.9 eV too low, or 4 to 26% of its gap.", "Where Rh has a partly filled d or f shell, its levels are less sure, since r²SCAN misplaces such a shell. The spin isn't settled, since in the first supercell, with two unpaired electrons the charge of 0 lies only about 0.11 eV higher than with none; and with three unpaired electrons the charge of −1 lies only about 0.09 eV higher than with one. No sure result came of the search for a distortion that traps a hole at a charge of 0, so a lower state at a charge of +1 may have been missed.", "The energy at a charge of +2 turns on whether one of its orbitals shifts with a band edge from r²SCAN to HSE06, so neither that nor its levels are settled. Whether a charge more positive than +1 is stable isn't known, since that turns on an energy that this method can't give.", "These numbers aren't settled, and are only for information. With the Fermi level at the valence-band top, the formation energy came out at 2.58 eV at a charge of +2. Counted from the valence-band top, the runs put the level (+2/+1) at 0.07 eV.", "With the Fermi level at the valence-band top, the formation energy is 10.45 eV at a charge of −4. By these runs that charge is never stable, and in a larger cell the defect may not keep it.", "The chemical potentials rest on energies at 0 K in r²SCAN+rVV10, by our DFT code, of the elements, the host and any competing phases, each relaxed within its symmetry and searched for lower magnetic states in small cells. Those phases were picked from lists of known and predicted crystals by earlier calculations and learned potentials' estimates, so one may have been missed. Unmeasured cells that seem to be only the host with a little of the guest weren't counted."], "on HSE06": ["Our DFT code then relaxed the perfect cell and ten of the defect's structures in HSE06, on the same lattice but without dispersion forces. The perfect cell's atoms moved by up to 0.01 Å, which gained 0.00 eV, and the defect's structures were given the same moves beforehand. The valence-band top and the gap of 1.42 eV are HSE06's by our DFT code for the crystal's own cell, whose atoms were relaxed likewise, but on a k-mesh and with its symmetry kept. That hardly changed the gap.", "At each structure's end our DFT code searched for a lower electronic state, with the net spin free. The atoms were held in that search, so it can miss a state that is lower only once they have moved. For the states that count it found none more than 0.03 eV lower.", "At a charge of −1 the defect was also relaxed from the structure and spin that it has in DD-RSH-CAM, which gave no clearly lower state that it holds tightly.", "With r²SCAN+rVV10, VASP also relaxed the states that are stable or nearly so in a larger supercell, of 96 atoms whose images lie 14.8 Å apart, and corrected them likewise. That changed their energies by −0.53 eV at +2, −0.36 eV at +1, −0.21 eV at 0, −0.08 eV at −1 and −0.07 eV at −2. In that cell they and the perfect crystal were last relaxed with four k-points in place of one, which by itself changed their energies by up to 0.09 eV. HSE06 wasn't run in that cell, and its energies at those charges are given the same changes. A still larger cell might move a level by up to as much again, either way. Any other charge takes the change of the nearest one that was repeated.", "As the Fermi level rises through the gap, the defect's charge goes from +1 to 0, then −1, then −2. (+1/0) lies 0.31 eV above the valence-band top and 1.11 eV below the conduction-band bottom. (0/−1) lies 0.93 eV above the valence-band top and 0.50 eV below the conduction-band bottom. (−1/−2) lies 1.35 eV above the valence-band top and 0.07 eV below the conduction-band bottom.", "Counting from the valence-band top, the study from r²SCAN+rVV10's energies, in the same gap, has (+2/+1) at 0.07 eV; (+1/0) at 0.49 eV; (0/−1) at 1.06 eV. Not all of that study's levels are settled.", "At a charge of 0, it has 1 As at 2.45 Å and 3 Sb at 2.54 to 2.58 Å, where Al had 1 As at 2.52 Å and 3 Sb at 2.65 Å, and lies 0.3 Å off the site. At a charge of +1, with one unpaired electron and 59% of the atoms' spin on one Rh and one As, it has 1 As at 2.44 Å and 3 Sb at 2.56 Å, where Al had 1 As at 2.52 Å and 3 Sb at 2.65 Å. At a charge of −1, with one unpaired electron and 57% of the atoms' spin on one Rh, it has 1 As at 2.44 Å and 3 Sb at 2.53 to 2.61 Å, where Al had 1 As at 2.52 Å and 3 Sb at 2.65 Å, and lies 0.3 Å off the site. At a charge of −2, with two unpaired electrons and 57% of the atoms' spin on one Rh, it has 1 As at 2.46 Å and 3 Sb at 2.58 to 2.61 Å, where Al had 1 As at 2.52 Å and 3 Sb at 2.65 Å.", "The defect's own relaxation in HSE06 gained 0.00 eV at +2, 0.00 eV at +1, 0.00 eV at 0, 0.01 eV at −1, 0.01 eV at −2, 0.01 eV at −3 and 0.01 eV at −4.", "At a charge of −1 the defect can capture a hole from the valence-band top, which frees 0.93 eV. The atoms then move, by 4.6 amu^½ Å in mass-weighted distance, and give 0.12 eV to phonons, so the emission peaks at 0.80 eV. Of that relaxation, 0.02 eV is the correction for the cell's size, mostly for the ions' polarisation beyond it. The motion and its forces are only those within the cell. By the forces that set off that motion, the phonons' mean energy is 30 meV. That makes the band 0.14 eV wide at half its height in the cold, and 0.20 eV at 300 K. The two states' parabolas cross 1.3 eV up, which is the classical barrier to capture without light. Any error in HSE06's gap passes into these energies. Stiff modes rule the phonons' mean energy, and far softer ones the atoms' motion, so that Huang–Rhys factor can't be trusted. This isn't the light of a transition within Rh's own d or f shells, which wasn't calculated. This hybrid's light, as it's calculated here, wasn't checked against measurement.", "Where Rh has a partly filled d or f shell, its levels are less sure, since its starting structures and spins come from semilocal functionals, and a hybrid too can misplace such a shell. That near the conduction-band bottom, and at so high a charge, (−1/−2) may not lie in the gap at all, given the error of the correction for the cell's size. No sure result came of the search for a distortion that traps a hole at a charge of 0, so a lower state at a charge of +1 may have been missed."], "on DD-RSH-CAM": ["Our DFT code then relaxed the perfect cell and nine of the defect's structures in DD-RSH-CAM, on the same lattice but without dispersion forces. The perfect cell's atoms hardly moved. The valence-band top and the gap of 1.47 eV are DD-RSH-CAM's by our DFT code for the crystal's own cell, whose atoms were relaxed likewise, but on a k-mesh and with its symmetry kept. That hardly changed the gap. DD-RSH-CAM's share of exact exchange falls from 100% at short range to 10% at long range, which is the inverse of the crystal's electronic permittivity, and is half way between at 0.4 Å.", "At each structure's end our DFT code searched for a lower electronic state, with the net spin free. The atoms were held in that search, so it can miss a state that is lower only once they have moved. For the states that count it found none more than 0.03 eV lower.", "With r²SCAN+rVV10, VASP also relaxed the states that are stable or nearly so in a larger supercell, of 96 atoms whose images lie 14.8 Å apart, and corrected them likewise. That changed their energies by −0.53 eV at +2, −0.36 eV at +1, −0.21 eV at 0, −0.08 eV at −1 and −0.07 eV at −2. In that cell they and the perfect crystal were last relaxed with four k-points in place of one, which by itself changed their energies by up to 0.09 eV. DD-RSH-CAM wasn't run in that cell, and its energies at those charges are given the same changes. A still larger cell might move a level by up to as much again, either way. Any other charge takes the change of the nearest one that was repeated.", "Counting from the valence-band top, the study from r²SCAN+rVV10's energies, in HSE06's gap of 1.4 eV, has (+2/+1) at 0.07 eV; (+1/0) at 0.49 eV; (0/−1) at 1.06 eV. That puts (+2/+1) 1.36 eV, (+1/0) 0.93 eV and (0/−1) 0.37 eV below HSE06's conduction-band bottom. Not all of that study's levels are settled.", "At a charge of 0, it has 1 As at 2.45 Å and 3 Sb at 2.53 to 2.57 Å, where Al had 1 As at 2.51 Å and 3 Sb at 2.65 Å, and lies 0.3 Å off the site. At a charge of +1, with one unpaired electron and 53% of the atoms' spin on one Rh, it has 1 As at 2.44 Å and 3 Sb at 2.55 Å, where Al had 1 As at 2.51 Å and 3 Sb at 2.65 Å. At a charge of −1, with three unpaired electrons and 58% of the atoms' spin on one Rh, it has 1 As at 2.48 Å and 3 Sb at 2.63 Å, where Al had 1 As at 2.51 Å and 3 Sb at 2.65 Å. At a charge of −2, with two unpaired electrons and 67% of the atoms' spin on one Rh, it has 1 As at 2.47 Å and 3 Sb at 2.60 to 2.63 Å, where Al had 1 As at 2.51 Å and 3 Sb at 2.65 Å.", "The defect's own relaxation in DD-RSH-CAM gained 0.01 eV at +2, 0.01 eV at +1, 0.01 eV at 0, 0.01 eV at −1, 0.02 eV at −2, 0.02 eV at −3 and 0.01 eV at −4.", "Of that relaxation, 0.02 eV is the correction for the cell's size, mostly for the ions' polarisation beyond it. The motion and its forces are only those within the cell. By the forces that set off that motion, the phonons' mean energy is 25 meV, and so the Huang–Rhys factor is 5.3. That makes the band 0.13 eV wide at half its height in the cold, and 0.20 eV at 300 K. The two states' parabolas cross 2.0 eV up, which is the classical barrier to capture without light. Any error in DD-RSH-CAM's gap passes into these energies. Stiff modes rule the phonons' mean energy, so the Huang–Rhys factor is a lower bound. This isn't the light of a transition within Rh's own d or f shells, which wasn't calculated. This hybrid's light, as it's calculated here, wasn't checked against measurement.", "Where Rh has a partly filled d or f shell, its levels are less sure, since its starting structures and spins come from semilocal functionals, and a hybrid too can misplace such a shell. That near the conduction-band bottom, and at so high a charge, (−1/−2) may not lie in the gap at all, given the error of the correction for the cell's size. No sure result came of the search for a distortion that traps a hole at a charge of 0, so a lower state at a charge of +1 may have been missed."]}, "run_times": ["HSE06 single point, with a search for lower states, in our DFT code, 2 runs (48 atoms): 178 to 250 s each on 8 vCPUs (Intel Xeon).", "HSE06 relaxation, with a search for lower states, in our DFT code, 11 runs (48 atoms): 195 to 1,336 s each on 8 vCPUs (AMD EPYC, Intel Xeon).", "HSE06 band edges of the host in our DFT code, 2 runs (8 atoms): 8 to 31 s each on 16 vCPUs (AMD EPYC, Intel Xeon).", "HSE06 relaxation of the host's own cell in our DFT code (8 atoms): 12 s on 8 vCPUs (Intel Xeon).", "DD-RSH-CAM single point, with a search for lower states, in our DFT code, 2 runs (48 atoms): 365 to 455 s each on 8 vCPUs (Intel Xeon).", "DD-RSH-CAM relaxation, with a search for lower states, in our DFT code, 10 runs (48 atoms): 156 to 1,458 s each on 8 vCPUs (AMD EPYC, Intel Xeon).", "DD-RSH-CAM band edges of the host in our DFT code, 2 runs (8 atoms): 14 to 15 s each on 16 vCPUs (AMD EPYC).", "DD-RSH-CAM relaxation of the host's own cell in our DFT code (8 atoms): 22 s on 8 vCPUs (Intel Xeon).", "HSE06 single point of a reference in our DFT code, 2 runs (1 atoms): 7 to 16 s each on 8 vCPUs (AMD EPYC).", "r²SCAN+rVV10 single point, with a search for lower states, in our DFT code, 5 runs (48 atoms): 48 to 218 s each on 8 vCPUs (Intel Xeon).", "r²SCAN+rVV10 single point of a reference in our DFT code, 2 runs (1 atoms): 2 to 3 s each on 8 vCPUs (AMD EPYC).", "G₀W₀ of the host in our DFT code (8 atoms): 25 s on 16 vCPUs (AMD EPYC).", "G₀W₀ of a doped supercell in our DFT code (48 atoms): 154 s on 16 vCPUs (Intel Xeon)."]}